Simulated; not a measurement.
{"material": "amorphous As₂₄Sn₁₅Ge₇Te₅₄", "family": "selector and phase-change alloys", "design": {"base": "Te", "second": "Ge", "second_percent": 7, "third": "Sn", "third_percent": 15, "fourth": "As", "fourth_percent": 24}, "nominal_atomic_percent": {"As": 24.0, "Ge": 7.0, "Sn": 15.0, "Te": 54.0}, "method": "One cell of this glass, which learned potentials quenched from the melt and DFT then relaxed. One cell's values scatter about the glass's. The melts were cooled under a load, which was chosen to bring six trial glasses near their measured densities. So fast a quench leaves more disorder than a real glass has, and the composition may really crystallise or unmix. VASP then calculated the cells in r²SCAN+rVV10 at one k-point, without spin. A cell counts as relaxed if no force is over 0.15 eV/Å. A learned potential proposes how the ions follow a strain or a field, and directions in which it slides are pinned. That can leave one cell's modulus a fifth too high. The moduli are Voigt's averages, an upper bound. Neighbours are counted within 0.4 Å of the sum of their covalent radii but not across four-membered rings, and their means are over the atoms. The mean bond length averages each kind of bond's median. The formation energy is from the elements' crystals and molecules, whose runs had their own cutoff and k-meshes, with no correction. The electrons' responses are plain r²SCAN's. The spectrum is of independent electrons on a finer mesh, with the empty bands raised by HSE06's shift. Tauc's line is fitted where α is 100,000 to 400,000 per cm. The index is at 1550 nm, from that spectrum alone. The index leaves out the defects' absorption, below the Tauc gap or under 0.25 eV in r²SCAN. A nearly gapless cell's index can be a fifth from the others'.", "check_against_measurements": {"summary": "Against measurements on chalcogenide films and glasses, this method's mean error, and its root-mean-square error in a change, were: density 3% low and 4% (32 cases, and 1 with no value); Young's modulus 14% low and 20% (32 cases); index 7% high and 11% (18 cases); dielectric constant κ 4% high and 24% (8 cases, and 2 with no value); Tauc gap 22% low and 29% (27 cases). Over amorphous materials of all sorts, they were 1% high and 2% for 50 bond lengths, and 1% high and 13% for 53 coordination numbers. Between like materials the Tauc gap did no better than predicting no change. There were too few cases to judge dielectric constant κ. No formation energy or thermal conductivity was compared.", "properties": {"density": {"bar": "met", "least_change_taken_as_resolved": "10%"}, "Young's modulus": {"bar": "missed, with an error in a change of 20%, against a bar of 13% and 44% for predicting no change", "least_change_taken_as_resolved": "22%"}, "refractive index": {"bar": "missed, with an error in a change of 11%, against a bar of 3.5% and 22% for predicting no change", "least_change_taken_as_resolved": "13%"}, "mean bond length": {"bar": "missed, with an error in a change of 2.7% among films, against a bar of 2% and 22% for predicting no change", "least_change_taken_as_resolved": "4%"}, "mean coordination number": {"bar": "missed, with an error in a change of 13% (15% among films), against a bar of 10% and 69% for predicting no change", "least_change_taken_as_resolved": "17%"}}, "failed": {"Tauc gap, between like materials": "an error in a change of 29%, against a bar of 9% and 24% for predicting no change"}}, "atoms_in_the_cell": {"As": 24, "Ge": 7, "Sn": 15, "Te": 54}, "density_g_per_cm3": 5.704, "youngs_modulus_gpa": 25.978, "mean_coordination": 2.76, "mean_bond_length_angstrom": 2.779, "formation_energy_ev_per_atom": 0.011, "bulk_modulus_gpa": 19.973, "shear_modulus_gpa": 10.122, "failures": [], "structure_from_the_learned_potential": {"cubic_cell_side_angstrom": 14.641, "positions_angstrom": {"As": [[10.005, 7.566, 4.84], [10.345, 0.906, 10.742], [9.066, 1.279, 2.69], [1.45, 0.151, 5.143], [12.237, 5.692, 7.736], [12.103, 5.574, 10.228], [12.379, 6.146, 1.598], [4.426, 14.033, 7.169], [11.901, 2.393, 9.559], [12.609, 0.568, 3.218], [1.859, 14.16, 2.802], [9.748, 5.391, 3.674], [4.417, 9.735, 6.518], [8.942, 13.732, 1.587], [5.966, 10.177, 8.396], [13.939, 9.622, 0.076], [4.861, 4.429, 11.562], [2.674, 12.747, 5.961], [7.233, 10.86, 11.578], [12.892, 8.354, 2.574], [9.63, 5.371, 10.256], [10.638, 9.341, 2.44], [13.516, 2.756, 11.424], [12.463, 7.424, 4.813]], "Ge": [[4.214, 7.397, 3.666], [4.9, 12.342, 8.924], [11.481, 13.089, 1.517], [2.77, 5.771, 11.095], [5.373, 9.081, 14.384], [5.425, 11.152, 4.704], [5.265, 9.095, 2.202]], "Sn": [[3.464, 5.771, 7.644], [0.221, 4.001, 14.087], [9.069, 13.321, 9.272], [1.685, 8.115, 0.407], [5.93, 7.978, 10.697], [10.596, 9.653, 8.853], [0.222, 13.255, 14.111], [9.217, 7.288, 13.812], [6.552, 2.757, 3.32], [5.389, 13.713, 1.142], [2.74, 1.26, 12.592], [2.321, 1.834, 8.34], [2.115, 3.566, 4.283], [11.306, 1.987, 13.164], [10.339, 2.487, 6.478]], "Te": [[0.021, 11.499, 1.771], [6.312, 1.341, 14.069], [0.819, 6.515, 12.673], [7.985, 4.288, 5.321], [0.087, 10.754, 12.42], [12.903, 0.754, 7.655], [2.967, 7.99, 9.693], [8.064, 6.434, 1.951], [1.195, 6.188, 5.631], [12.74, 8.176, 10.5], [5.584, 7.435, 5.948], [10.972, 11.199, 4.272], [4.147, 5.048, 2.658], [8.703, 14.565, 13.768], [4.148, 3.111, 6.382], [9.988, 0.102, 4.829], [4.442, 1.942, 10.436], [11.562, 12.807, 7.842], [0.285, 5.521, 1.913], [3.64, 11.09, 2.751], [9.161, 4.467, 12.709], [9.854, 6.927, 7.368], [0.126, 1.069, 1.572], [12.011, 13.759, 13.591], [3.271, 9.923, 13.224], [6.341, 13.298, 10.887], [11.077, 2.604, 1.571], [1.302, 4.41, 9.363], [10.926, 10.747, 0.262], [2.602, 12.307, 10.118], [3.934, 1.052, 2.77], [5.954, 6.729, 13.468], [8.152, 2.218, 10.293], [9.029, 7.889, 10.776], [7.379, 10.004, 3.407], [7.874, 1.065, 7.781], [12.748, 9.708, 6.048], [6.24, 13.533, 5.369], [0.292, 0.552, 11.343], [1.001, 11.945, 7.86], [3.075, 3.44, 14.225], [14.309, 3.242, 6.655], [13.819, 13.535, 5.051], [12.679, 3.139, 4.313], [12.982, 11.807, 10.248], [9.883, 11.365, 11.375], [7.285, 10.85, 14.18], [12.253, 6.849, 13.73], [8.192, 11.061, 7.389], [14.12, 7.607, 8.089], [7.299, 3.836, 0.76], [1.919, 8.518, 4.222], [3.319, 13.37, 13.642], [6.058, 5.297, 9.366]]}}, "structure_relaxed_by_dft": {"cubic_cell_side_angstrom": 14.729, "positions_angstrom": {"As": [[10.01, 7.657, 4.957], [10.403, 0.91, 10.795], [9.059, 1.206, 2.763], [1.467, 0.216, 5.077], [12.339, 5.727, 7.878], [12.178, 5.602, 10.38], [12.524, 6.129, 1.806], [4.464, 14.178, 7.146], [11.957, 2.488, 9.698], [12.682, 0.575, 3.301], [1.79, 14.219, 2.746], [9.79, 5.462, 3.763], [4.417, 9.912, 6.438], [9.019, 13.753, 1.598], [5.843, 10.235, 8.442], [14.146, 9.665, 14.591], [4.767, 4.436, 11.664], [2.766, 12.912, 5.837], [7.338, 10.999, 11.539], [13.017, 8.421, 2.678], [9.662, 5.474, 10.469], [10.745, 9.351, 2.531], [13.575, 2.805, 11.635], [12.508, 7.509, 4.918]], "Ge": [[4.223, 7.465, 3.652], [4.908, 12.474, 8.911], [11.571, 13.128, 1.479], [2.698, 5.792, 11.153], [5.353, 9.071, 14.369], [5.575, 11.284, 4.654], [5.314, 9.131, 2.141]], "Sn": [[3.472, 5.9, 7.718], [0.182, 4.013, 14.226], [9.009, 13.335, 9.189], [1.819, 8.199, 0.334], [6.083, 7.999, 10.78], [10.75, 9.755, 9.024], [0.239, 13.381, 14.089], [9.333, 7.205, 14.083], [6.586, 2.634, 3.452], [5.379, 13.705, 1.087], [2.759, 1.278, 12.62], [2.312, 1.886, 8.294], [2.114, 3.596, 4.293], [11.304, 1.936, 13.254], [10.374, 2.426, 6.603]], "Te": [[0.259, 11.499, 1.555], [6.347, 1.369, 14.192], [0.798, 6.504, 12.788], [8.097, 4.208, 5.384], [0.089, 10.95, 12.349], [13.004, 0.844, 7.797], [3.004, 8.047, 9.792], [8.014, 6.413, 2.085], [1.193, 6.265, 5.675], [12.839, 8.214, 10.644], [5.572, 7.572, 5.962], [11.064, 11.19, 4.358], [4.182, 5.088, 2.713], [8.712, 14.647, 13.887], [4.127, 3.257, 6.457], [10.128, 0.05, 4.848], [4.422, 2.021, 10.45], [11.506, 12.918, 7.775], [0.382, 5.592, 1.94], [3.75, 11.212, 2.711], [9.14, 4.45, 12.856], [10.021, 6.987, 7.508], [0.066, 1.025, 1.471], [12.102, 13.843, 13.636], [3.309, 9.951, 13.119], [6.376, 13.464, 10.87], [11.005, 2.63, 1.659], [1.27, 4.448, 9.373], [10.908, 10.789, 0.367], [2.548, 12.467, 10.007], [3.928, 0.966, 2.685], [5.996, 6.706, 13.507], [8.221, 2.289, 10.389], [9.211, 8.019, 11.063], [7.467, 10.045, 3.36], [7.856, 1.087, 7.871], [12.864, 9.734, 6.243], [6.362, 13.699, 5.383], [0.259, 0.614, 11.453], [1.179, 11.864, 7.664], [3.093, 3.461, 14.25], [14.432, 3.121, 6.625], [13.898, 13.708, 5.167], [12.702, 3.106, 4.288], [12.955, 11.951, 10.171], [9.947, 11.641, 11.502], [7.324, 10.795, 14.119], [12.308, 6.62, 13.99], [8.178, 10.976, 7.507], [14.267, 7.652, 8.223], [7.266, 3.795, 0.883], [1.916, 8.563, 4.244], [3.342, 13.439, 13.602], [6.072, 5.321, 9.456]]}}, "run_times": ["melt and quench on a learned NEP in LAMMPS, and an anneal on PET-MAD-S 1.6, 6 runs (100 atoms): 681 to 768 s each on 4 vCPUs (Intel Xeon).", "r²SCAN+rVV10 relaxation in VASP, 6 runs (100 atoms): 484 to 1,452 s each on 16 vCPUs (AMD EPYC, Intel Xeon).", "r²SCAN response to a field in VASP, 2 runs (100 atoms): 4,177 to 4,696 s each on 16 vCPUs (AMD EPYC).", "r²SCAN+rVV10 force constants in VASP, 2 runs (100 atoms): 751 to 868 s each on 16 vCPUs (AMD EPYC, Intel Xeon).", "r²SCAN+rVV10 elastic constants in VASP, 6 runs (100 atoms): 696 to 1,954 s each on 16 vCPUs (AMD EPYC, Intel Xeon).", "HSE06 levels in VASP, 4 runs (100 atoms): 195 to 639 s each on 16 vCPUs (AMD EPYC, Intel Xeon).", "r²SCAN optical spectrum in VASP, 4 runs (100 atoms): 714 to 945 s each on 16 vCPUs (AMD EPYC).", "r²SCAN response to a field in VASP, with no result, 2 runs: 104 to 146 s each on 16 vCPUs (AMD EPYC)."]}